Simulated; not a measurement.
{"formula": "Na2IrO3", "space_group": "C2/m", "property": "the optical frequencies, with the atoms that move in each", "method": {"name": "lattice dynamics at Γ, starting from the crystal as relaxed in LDA", "program": "our DFT code", "run_in": "LDA", "as_run": ["Our DFT code calculated the vibrations at Γ by perturbation theory in LDA, for the relaxed crystal, in its magnetic order."], "in_general": "The harmonic frequencies at the zone centre of the primitive cell are calculated in the ground state's own method and magnetic order, for a metal or an insulator. They leave out the longitudinal shift, anharmonicity and the rest of the zone, so they can't show that a crystal is stable. Against 15 or more crystals' measurements, r²SCAN's and HSE06's highest frequency was typically 2 or 3% off, more if soft. Our DFT code gives the force constants, or VASP the forces on displaced atoms, from which our own scripts take them. The scripts impose the crystal's symmetry and the acoustic sum rule, and find the modes.", "caveats": ["The ground state's runs didn't search the filling of the open d or f shell, so a state of lower energy, perhaps with a gap, may have been missed."]}, "notes": ["Our DFT code calculated the vibrations at Γ by perturbation theory in LDA, for the relaxed crystal, in its magnetic order."], "structure": {"cell": {"a": 5.399, "b": 9.305, "c": 5.448, "beta": 109.62}, "sites": [["Na", "2a", 0, 0, 0], ["Na", "2d", 0, 0.5, 0.5], ["Na", "4g", 0, 0.3411, 0], ["Ir", "4h", 0, 0.1666, 0.5], ["O", "4i", 0.207, 0, 0.7096], ["O", "8j", 0.2468, 0.1835, 0.2938]], "relaxed_in": "LDA", "starting_structure": "a calculated one from the Materials Project"}, "values": {"lowest_optical_vibration_at_Γ_in_cm⁻¹": 127, "highest_vibration_at_Γ_without_the_longitudinal_shift_in_cm⁻¹": 544}, "notes_on_the_results": {"notes": ["Optical vibrations at Γ in cm⁻¹, each with the element that has the largest share of its kinetic energy: 127 (87% Na), 156 (76% Na), 158 (82% Ir), 158 (87% Na), 178 (86% Na), 182 (87% Ir), 197 (78% Ir), 200 (85% Na), 216 (82% Na), 222 (69% Na), 236 (72% Na), 253 (90% Na), 272 (86% Na), 275 (96% Na), 291 (91% Na), 370 (96% O), 372 (86% O), 381 (69% O), 397 (97% O), 405 (90% O), 406 (91% O), 415 (79% O), 429 (69% O), 437 (89% O), 437 (90% O), 476 (93% O), 490 (82% O), 503 (100% O), 504 (99% O), 509 (100% O), 538 (91% O), 539 (90% O), 544 (100% O).", "Each element's frequency in cm⁻¹, if one of its atoms moved in every primitive cell, all in step, with the other atoms held, as a root mean square over sites and directions: Na 242, Ir 213 and O 439. The root mean square of all the frequencies at Γ, with the three acoustic ones as zero, is 351 cm⁻¹."]}, "run_times": {"this_calculation": ["Our DFT code, LDA DFPT Γ-point phonons with their ground state (12 atoms, 9×9×9 k-mesh, spin-polarised): 7.5 min on 16 vCPUs (AMD EPYC)."]}}